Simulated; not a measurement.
{"formula": "Er2Ni3B6", "space_group": "Cmmm", "property": "magnetic moments under pressure", "method": {"name": "r²SCAN, from cells of slightly less and more volume with the shape and atoms relaxed, at 0 K", "program": "our DFT code", "known_error": "In our tests of r²SCAN on three strongly magnetic metals, the net moment's fall with pressure was within 12% of the measured one in two of them, but three times too small in YFe₂, and in 29 crystals whose d ln m/d ln V was 1 or more, another meta-GGA found no magnetic order in half, and typically differed by a factor of two in the rest; none of those tests used our PAW files with 4f in the core."}, "notes": ["The remaining notes are on the crystal's structure and ground state.", "Er is calculated as trivalent, with its 4f electrons held in the core, so their moment and levels are left out. Its PAW file is pslibrary's, regenerated with an added f projector that was set by agreement with VASP."], "caution": "The crystal's structure or ground state is in some doubt; see the notes after the results.", "structure": {"cell": {"a": 7.652, "b": 8.588, "c": 3.433}, "sites": [["Er", "4i", 0, 0.2246, 0], ["Ni", "2c", 0.5, 0, 0.5], ["Ni", "4g", 0.2735, 0, 0], ["B", "4h", 0.1128, 0, 0.5], ["B", "8q", 0.2339, 0.3504, 0.5]], "relaxed_in": "r²SCAN", "starting_structure": "a calculated one from the Materials Project"}, "values": {"log_moment_slope_with_log_volume": 5.71, "hydrostatic_bulk_modulus_GPa": 201}, "ground_state": {"method": "r²SCAN", "program": "our DFT code", "energy_above_hull_meV_per_atom": 0, "magnetic_order_without_4f_moments": "ferromagnetic"}, "notes_on_the_results": {"notes": ["With 2% less and more volume (steps of 0.02 in ln V), and the shape and atoms relaxed, in the same magnetic order, the pressure changes by +4.18 and −3.86 GPa, which is a bulk modulus of 201 GPa. Each 1% of volume changes a by 0.34%, b by 0.29% and c by 0.37%.", "The integral of the spin density's size, which is 0.06 μB per atom, changes by −13.14% when squeezed and by +9.72% when stretched, so d ln m/d ln V is 5.71. The net moment changes by −0.064 and +0.046 μB per formula unit.", "The remaining notes are on the crystal's structure and ground state.", "DFT often gives a metal weak moments, outside its 4f shells, that the real one lacks, so this one's may not be real."]}, "run_times": {"this_property": ["Our DFT code, r²SCAN relaxation in a fixed cell, 6 runs (11 atoms, 784 k-points, spin-polarised): from 18 s (1 step) to 34 s (4 steps) on 16 vCPUs (AMD EPYC), summing to 2.8 min."]}}